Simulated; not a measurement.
{"formula": "CaCuSF", "space_group": "P4/nmm", "property": "point defect", "of": {"defect": "F vacancy"}, "method": {"name": "r²SCAN supercell at one k-point, searched from several starting structures in PBEsol, corrected for its size, and set against HSE06's band edges", "program": "VASP 6.6.1, with our DFT code for the band edges and the permittivity, and pydefect 0.10.1 for the correction", "known_error": "Seven anion vacancies' levels were 0.6 eV from measured ones on average; formation energies were 0.5 eV off for Schottky and Frenkel pairs, nearly all in halides, and a like calculation of neutral oxygen vacancies was 0.8 eV off."}, "notes": ["Charges from +1 to −1 were calculated, in a supercell of 64 atoms whose images lie 10.7 Å apart. There, at one mean-value k-point, away from Γ, VASP relaxed six defect structures with PBEsol, and then, with r²SCAN, the best at each charge that the defect held. A relaxation stops, often at its first step in the second functional, once it is predicted to gain under 4 meV more in the first or 8 meV in the second, and that gain is counted. One that runs out of steps may have up to 50 meV left. The size correction (after Kumagai and Oba) uses a static permittivity of 12.2 to 14.8 by axis.", "F₂ is taken as no richer than at 1000 K and 1 bar, and all else is at 0 K.", "The remaining notes are on the crystal's structure and ground state.", "r²SCAN puts Cu's and Ag's filled d levels too high, so such a compound's gap is typically 0.6 to 1.1 eV too narrow, and can close."], "caution": "Some of these results are doubtful; see the notes after them.", "structure": {"origin_choice": 2, "cell": {"a": 3.784, "c": 8.382}, "sites": [["Ca", "2c", 0.25, 0.25, 0.3402], ["Cu", "2a", 0.75, 0.25, 0], ["S", "2c", 0.25, 0.25, 0.8247], ["F", "2b", 0.75, 0.25, 0.5]], "relaxed_in": "r²SCAN", "starting_structure": "a calculated one, made by putting other elements into a structure from the Materials Project or the Crystallography Open Database and relaxing it with the learned potential PET-OMat"}, "values": {"host_band_gap_eV": 2.9, "stable_charges": [1, 0], "transition_levels": [{"charges": "+1/0", "above_valence_band_eV": 2.1, "below_conduction_band_eV": 0.79}], "formation_energy_with_fermi_level_at_valence_band_top_eV": {"+1": 0.48, "0": 2.58, "-1": 5.91}, "formation_energy_with_fermi_level_in_mid_gap_eV": 1.93, "growth_for_these_energies": {"favours_the_defect": "most", "chemical_potentials_from_elements_at_0_K_eV": {"F": -4.24}, "in_equilibrium_with": ["elemental Cu", "solid CaF₂ from the Materials Project", "solid CaS from the Materials Project", "solid Cu₃S₂ (structure by analogy)"]}, "unpaired_electrons": {"+1": 0, "0": 1}, "capture_of_a_carrier": {"charge_before": 0, "captures": "hole", "zero_phonon_line_eV": 2.1, "relaxation_energy_eV": 0.84, "mean_phonon_energy_meV": 29, "huang_rhys_factor": 28.9, "classical_barrier_to_nonradiative_capture_eV": 0.47, "emission_peak_if_radiative_eV": 1.26, "emission_width_at_300_K_eV": 0.52}}, "ground_state": {"method": "r²SCAN", "program": "our DFT code", "energy_above_hull_meV_per_atom": 3, "magnetic_order": "none"}, "notes_on_the_results": {"notes": ["Aligned by the mean electrostatic potential, HSE06's valence-band top lies 0.68 eV below r²SCAN's, and its conduction-band bottom 0.11 eV above r²SCAN's, whose gap is 2.11 eV with the supercell's settings. Unless it is said below, a deep level stays put while those edges move, so its depth changes by that edge's shift.", "No negative state was found to be stable in the gap (though the crossing (0/−1) lies only 0.43 eV inside the conduction band).", "At a charge of +1, its 4 nearest Ca (at first 2.32 Å away) move about 0.15 Å outwards, and its 4 nearest F (at first 2.68 Å away) move about 0.15 Å inwards. At a charge of 0, with one unpaired electron and 68% of the atoms' spin on four Ca, its 4 nearest Ca (at first 2.32 Å away) move by under 0.05 Å on average, and its 4 nearest F (at first 2.68 Å away) move about 0.05 Å inwards.", "These energies put the crystal 3 meV per atom above its competing phases of other formulas, which is within the functional's error, so it is taken as level with them, which narrows the chemical potentials' range or fixes them.", "At a charge of 0 the defect can capture a hole from the valence-band top, which frees 2.10 eV. The atoms then move, by 2.6 amu^½ Å in mass-weighted distance, and give 0.84 eV to phonons, so the emission peaks at 1.26 eV. Of that relaxation, 0.24 eV is the correction for the cell's size, mostly for the ions' polarisation beyond it. The motion and its forces are only those within the cell. By the forces that set off that motion, the phonons' mean energy is 29 meV, and so the Huang–Rhys factor is 29. That makes the band 0.37 eV wide at half its height in the cold, and 0.52 eV at 300 K. The two states' parabolas cross 0.47 eV up, which is the classical barrier to capture without light. Any error in HSE06's gap passes into these energies. Stiff modes rule the phonons' mean energy, so the Huang–Rhys factor is a lower bound. In our tests in GaN, this method's emission peaks were 0.15 to 0.9 eV too low.", "At a charge of −1, where it isn't stable, the last carriers may be the band's own, which only so small a cell holds near the defect. HSE06 often makes so wide a gap too narrow, by a few tenths of an eV or, in the widest, by over 2 eV, so levels may lie further from one edge or both than is given, and one just inside the true gap may be missed. The edges' error also passes into the formation energies of charged states, and of those with a shallow or localised carrier."]}, "run_times": {"this_property": ["Our DFT code, r²SCAN single point (8 atoms, 72 k-points): 7 s on 4 vCPUs (AMD EPYC).", "Our DFT code, HSE06 single point (8 atoms, 72 k-points): 14 s on 16 vCPUs (AMD EPYC).", "Our DFT code, r²SCAN single point with band energies (8 atoms, 144 k-points, bands at 4 k-points): 9 s on 4 vCPUs (AMD EPYC).", "Our DFT code, r²SCAN DFPT Γ-point phonons, permittivity and Born charges with their ground state (8 atoms, 128 k-points, further k-points of its own for the field's response): 27 s on 16 vCPUs (AMD EPYC).", "pydefect, finite-size charge corrections, 7 runs: 2 to 4 s each on 4 vCPUs, summing to 20 s.", "Its runs, timed or not, include those on the perfect crystal, and any on an element, but not those behind its hull of competing phases."]}}